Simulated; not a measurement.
{"material": "amorphous Zn₅₈Ga₂₄Mg₁₈ oxide", "nominal_atomic_percent": {"Ga": 11.32, "Mg": 8.49, "O": 52.83, "Zn": 27.36}, "how_its_cells_were_made": "The learned potential PET-MAD-S 1.6 cooled 6 melts of about 101 atoms (starting temperature 2600 to 3500 K) at 58 to 76 K/ps, with its pressure corrected to DFT's, to 45% of their starting temperature, and then to 300 K in a few ps. VASP, in r²SCAN+rVV10 without spin, then relaxed each glass's atoms and volume at 0 K. Springs kept the hot anions from pairing. So fast a quench leaves more disorder than a real glass has, and the composition may really crystallise or unmix.", "cell": "Number 6 of 6. One cell's values scatter about the glass's.", "atoms_in_the_cell": {"Ga": 10, "Mg": 9, "O": 51, "Zn": 27}, "structure": {"method": "A learned potential's quench, last relaxed in r²SCAN+rVV10 by our DFT code.", "cubic_cell_side_angstrom": 10.547, "positions_angstrom": {"Ga": [[8.08, 8.92, 3.18], [7.0, 5.86, 6.48], [3.81, 0.41, 0.7], [1.48, 7.53, 4.99], [5.6, 0.43, 8.36], [4.01, 5.27, 1.38], [8.98, 3.29, 1.78], [3.91, 2.39, 5.36], [9.49, 4.16, 5.5], [9.74, 0.85, 3.29]], "Mg": [[4.56, 6.51, 4.57], [0.93, 5.79, 0.36], [3.54, 8.0, 10.27], [8.57, 0.59, 10.16], [8.87, 7.9, 5.88], [6.98, 6.0, 2.12], [7.11, 8.54, 10.43], [1.32, 2.78, 1.08], [2.68, 2.09, 8.54]], "O": [[2.79, 6.46, 0.67], [2.43, 3.45, 4.96], [3.94, 6.45, 6.78], [9.25, 9.24, 10.22], [5.04, 6.4, 2.47], [9.1, 1.37, 8.45], [7.59, 4.21, 2.53], [2.57, 6.28, 4.07], [5.19, 1.52, 1.31], [0.4, 0.7, 4.68], [3.83, 9.21, 1.19], [9.06, 4.19, 8.71], [10.37, 2.12, 2.16], [6.96, 7.7, 6.8], [6.77, 9.38, 1.87], [3.85, 0.69, 9.39], [2.05, 8.51, 9.09], [8.0, 1.47, 3.47], [6.1, 2.29, 8.7], [2.52, 1.22, 1.79], [8.02, 7.12, 3.25], [3.71, 3.06, 7.13], [9.53, 9.81, 2.43], [6.71, 0.43, 6.74], [6.48, 5.11, 8.08], [3.26, 0.77, 4.88], [9.73, 9.06, 7.27], [5.33, 7.68, 9.62], [2.04, 8.79, 6.28], [0.16, 3.47, 6.7], [1.5, 2.98, 9.72], [2.79, 3.99, 2.04], [1.59, 0.9, 7.39], [8.03, 9.57, 4.89], [10.27, 4.56, 3.89], [10.52, 6.49, 9.35], [5.04, 8.47, 4.47], [4.58, 9.64, 7.34], [7.94, 3.12, 5.81], [0.42, 7.04, 1.81], [5.97, 5.27, 5.13], [5.15, 4.46, 0.18], [6.95, 10.19, 9.35], [2.26, 8.89, 3.64], [7.9, 2.06, 0.71], [10.31, 7.74, 4.62], [5.2, 2.61, 4.1], [10.15, 4.42, 0.88], [8.85, 5.81, 6.21], [1.23, 6.12, 6.6], [7.58, 6.58, 0.32]], "Zn": [[9.81, 6.38, 3.32], [2.01, 0.22, 3.4], [10.27, 5.46, 7.7], [3.99, 2.48, 2.58], [2.36, 7.28, 7.64], [10.51, 8.38, 8.95], [6.08, 5.91, 9.79], [6.17, 2.79, 0.08], [0.5, 10.08, 6.3], [8.94, 5.44, 10.16], [1.64, 4.59, 3.59], [10.12, 8.53, 1.14], [7.53, 1.22, 5.26], [6.86, 0.85, 2.04], [5.07, 8.53, 2.52], [5.2, 3.83, 7.88], [5.17, 7.73, 7.7], [6.75, 3.77, 4.19], [7.87, 2.87, 7.9], [10.47, 2.76, 8.67], [1.19, 2.11, 5.82], [2.27, 7.55, 2.32], [8.31, 10.26, 7.73], [6.29, 9.26, 5.73], [2.74, 9.99, 8.01], [2.68, 4.88, 6.32], [3.6, 9.49, 5.28]]}}, "density": {"method": "The volume that VASP's r²SCAN+rVV10 gave after the learned potential's quench.", "known_error": "It was 4% from the measured density (root mean square) in 45 oxide glasses and dense films.", "g_per_cm3": 4.95}, "thermal_conductivity": {"method": "Calculated by the harmonic theory of Allen and Feldman, in r²SCAN+rVV10 without spin, by our plane-wave PAW DFT code. That relaxed the cell's atoms again at its volume, to 0.003 eV/Å, and found its force constants by perturbation theory, at 500 eV and Γ. They were interpolated to 4×4×4 wavevectors, with the long-ranged forces of the Born charges. A mode's diffusivity sums its couplings to the others by the heat flux, and we gave that sum's delta function a Gaussian's standard deviation of 1.1 meV, which is four spacings of the lower half of the modes. The modes have Bose–Einstein statistics, and the structure is frozen at every temperature. Anharmonicity, the long free paths of sound waves, any electrons' heat and a film's interfaces are left out.", "known_error": "It usually reads low, and it failed its check on films. For about 55 bulk oxide glasses at room temperature, it gave a median 0.8 of the measured value, and 0.65 to 1.1 for eight in ten. About a quarter of those were measured as diffusivities, which we multiplied by our own heat capacities. For 19 oxide and nitride films the median was 0.8 too, but that range was 0.5 to 1.6, and it predicted the changes between one laboratory's films no better than assuming none. In–Zn and In–Ga–Zn oxides read 0.45 to 0.75, and no oxide of Hf or Zr could be checked. Other temperatures are nearly unchecked, and the cold values can be much lower still, as Si₃N₄'s was at 100 K.", "at_300_k_w_per_m_k": 0.795, "along_x_y_and_z_at_300_k_w_per_m_k": [0.781, 0.844, 0.761], "by_temperature_w_per_m_k": {"100 K": 0.454, "150 K": 0.595, "200 K": 0.688, "250 K": 0.752, "300 K": 0.795, "400 K": 0.848, "500 K": 0.877, "600 K": 0.893}}, "dielectric_response": {"method": "Perturbation theory in r²SCAN+rVV10 by our DFT code, on a shifted 2×2×2 mesh, with the ions' part from the harmonic modes at Γ. One soft mode can dominate that part in a cell.", "known_error": "These weren't themselves checked against measurements. In 356 oxide cells both constants were a median 2% above those of a method in VASP, whose static constant erred by about 25% against measured oxides. That one was 1.6 to 1.8 times too high for five of nine films with much La or Zr, and only 0.4 to 0.6 of the four highest measured constants, those of Nb₂O₅, SrTa₂O₆, LaLuO₃ and a bismuth borate.", "electronic_dielectric_constant": 3.75, "static_dielectric_constant": 12.4, "mean_born_charges_e": {"Ga": 2.77, "Mg": 2.01, "O": -1.98, "Zn": 2.04}}, "run_times": ["r²SCAN+rVV10 relaxation, perturbation theory with a field and Allen–Feldman sums in our DFT code (97 atoms): 519 s on 16 vCPUs (AMD EPYC)."]}